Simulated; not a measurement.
{"formula": "CaGe(BO3)2", "space_group": "R-3", "property": "point defect", "of": {"defect": "Er on Ca's site"}, "method": {"name": "HSE06 supercell at one k-point, with the atoms held where r²SCAN left them after a search in PBEsol, and corrected for its size, with the 4f electrons of Er held in the core, as many as Er³⁺ has", "program": "VASP 6.6.1, with our DFT code for the band gap and the permittivities, and pydefect 0.10.1 for the correction", "known_error": "This sort of defect wasn't checked systematically, but donors' levels deeper than 0.1 eV were 0.3 eV from measured ones on average, and anion vacancies' 0.5 eV; any level at which the 4f shell of Er gains or loses an electron is missing, and so is any charge that needs one."}, "notes": ["Charges from +1 to −1 were calculated, in a supercell of 110 atoms whose images lie 10.8 Å apart. There, at one mean-value k-point, away from Γ, VASP relaxed eleven defect structures with PBEsol, and then, with r²SCAN, the best at each charge that the defect held. A relaxation stops, often at its first step in the second functional, once it is predicted to gain under 4 meV more in the first or 8 meV in the second, and that gain is counted. One that runs out of steps may have up to 50 meV left. The size correction (after Kumagai and Oba) uses a static permittivity of 7.5 to 9.4 by axis.", "The remaining notes are on the crystal's structure and ground state.", "The gap in r²SCAN is typically 20 to 30% too narrow, by our tests."], "caution": "Some of these results are doubtful; see the notes after them.", "structure": {"cell": {"a": 4.708, "c": 15.637}, "sites": [["Ca", "3a", 0, 0, 0], ["Ge", "3b", 0, 0, 0.5], ["B", "6c", 0, 0, 0.2335], ["O", "18f", 0.0207, 0.4013, 0.9042]], "relaxed_in": "r²SCAN", "starting_structure": "a calculated one, made by putting other elements into a structure from the Materials Project or the Crystallography Open Database and relaxing it with the learned potential PET-OMat"}, "values": {"stable_charges": null, "transition_levels": null}, "ground_state": {"method": "r²SCAN", "program": "our DFT code", "energy_above_hull_meV_per_atom": 6, "magnetic_order": "none"}, "notes_on_the_results": {"notes": ["VASP then ran HSE06 on three of the defect's structures and on the perfect cell, with the atoms held. Those are the states that were stable in r²SCAN or might become so, and the hybrid hasn't tested any other charge. The valence-band top is the perfect cell's highest level, moved by r²SCAN's step from its k-point to the true top, and the gap of 6.7 eV is HSE06's by our DFT code.", "Its levels in HSE06 aren't settled, since not every run finished soundly.", "Counting from the valence-band top, the study from r²SCAN's energies, in the same gap, has (+1/−1) at 5.17 eV.", "These further numbers aren't settled. By HSE06's own states, at +1 and −1, (+1/−1) lies 1.54 eV below the conduction-band bottom."]}, "run_times": {"this_property": ["Our DFT code, r²SCAN single point (10 atoms, 100 k-points): 3 s on 4 vCPUs (Intel Xeon 6975P-C).", "Our DFT code, HSE06 single point with band energies (10 atoms, 4×4×4 k-mesh, bands at 1 k-point): 20 s on 16 vCPUs (Intel Xeon).", "Our DFT code, r²SCAN single point with band energies (10 atoms, 196 k-points, bands at 4 k-points): 4 s on 4 vCPUs (AMD EPYC).", "Our DFT code, r²SCAN DFPT Γ-point phonons, permittivity and Born charges with their ground state (10 atoms, 100 k-points, further k-points of its own for the field's response): 17 s on 4 vCPUs (Intel Xeon 6975P-C).", "pydefect, finite-size charge corrections, 12 runs: 2 to 3 s each on 4 vCPUs (AMD EPYC), summing to 30 s.", "Its runs, timed or not, include those on the perfect crystal, and the semilocal search for the defect's structures."]}}